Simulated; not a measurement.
{"formula": "Na2Pb3CeSe6", "space_group": "C2/m", "property": "effective masses", "method": {"name": "r²SCAN+rVV10 without spin–orbit coupling or phonons, as the bare bands' conductivity masses, averaged over each edge's carriers at 300 K", "program": "The DFT code and BoltzTraP2 26.3.1"}, "notes": ["A carrier's mass is the harmonic mean over directions.", "The distance to the next band is the least at one k-point, among the states within 0.1 eV of the edge.", "A density-of-states mass gives the effective density of states at 300 K, and can lie under the conductivity mass where a band isn't parabolic.", "Spin–orbit coupling on its heavy atoms can change the masses markedly.", "Values are capped at 50 mₑ. A heavier mass is only rough, and the interpolation's noise can make it far too light.", "Coordinates of k are in the reciprocal axes of the conventional cell.", "The remaining notes are on the crystal's structure and ground state.", "r²SCAN leaves the 4f electron of trivalent Ce at the Fermi level, which can make an insulator a metal. A partly filled 4f shell has several states in r²SCAN, and a calculation can end in one that is up to 0.1 eV per atom above the lowest."], "caution": "Some of these results are doubtful; see the notes after them.", "structure": {"cell": {"a": 7.359, "b": 12.691, "c": 7.447, "beta": 108.88}, "sites": [["Na", "4g", 0, 0.1667, 0], ["Pb", "2c", 0, 0, 0.5], ["Pb", "4h", 0, 0.3335, 0.5], ["Ce", "2b", 0, 0.5, 0], ["Se", "4i", 0.2636, 0, 0.2456], ["Se", "8j", 0.2372, 0.3417, 0.2334]], "relaxed_in": "r²SCAN+rVV10", "starting_structure": "a calculated one from the Alexandria database"}, "values": {"electron_mass_mₑ": "over 50", "electron_masses_by_direction_mₑ": {"at 18° from the normal to the ab plane": "over 50", "across that direction": "over 50"}, "electron_density_of_states_mass_mₑ": 33, "effective_density_of_conduction_states_at_300_K_per_cm3": 4.7e+21, "conduction_bottom_at": "near k = (0.28, 1, −0.4)", "distance_to_the_next_conduction_band_eV": 0.1, "hole_mass_mₑ": 0.78, "hole_masses_by_direction_mₑ": {"at 12° from [101]": 0.45, "at 12° from [10−1]": 1.0, "along b": 1.5}, "hole_density_of_states_mass_mₑ": 0.86, "effective_density_of_valence_states_at_300_K_per_cm3": 2e+19, "valence_top_at": "zone-boundary point k = (0, 0, 0.5)", "distance_to_the_next_valence_band_eV": 0.24}, "ground_state": {"method": "r²SCAN+rVV10", "program": "dft", "energy_above_hull_meV_per_atom": 4, "magnetic_order": "none"}, "notes_on_the_results": {"notes": ["Electrons, whose edge lies at a point near k = (0.28, 1, −0.4): 890 mₑ at 18° from the normal to the ab plane and 1300 across that direction, with a harmonic mean of 1100. Their density-of-states mass, with all bands and valleys, is 32.9 mₑ. At the edge's own wavevector, the next band lies 0.16 eV higher. Among the states within 0.1 eV of the edge, that vertical distance falls to about 0.10 eV.", "HSE06 puts the conduction bottom at zone-boundary point k = (0.5, 0.5, −0.5), so the electrons' masses may differ from these.", "The gap of these bands, 0.65 eV, is well under HSE06's with spin–orbit coupling, 1.19, so their edges may be other states than the real ones, or have other shapes.", "The conduction band may be cerium's 4f, which r²SCAN misplaces.", "A check of the slopes at some points suggests that the interpolation makes the electrons about 9% too heavy.", "The remaining notes are on the crystal's structure and ground state.", "Spin–orbit coupling narrows the gap in r²SCAN+rVV10 little, if at all. In our tests on such compounds of Pb, Bi or Po, that gap was typically 20 to 30% narrower than HSE06's, which may itself be too wide.", "Its Ce comes out tetravalent, with no moment, which is doubtful in a compound without N, O, F or Cl: in our tests Ce was trivalent in all 30 such compounds that had a gap and a measured structure, though most of their formulas ask for that. So the real crystal, if it exists, may have moments on Ce, and then a narrower gap or none, whatever the method's usual error."], "on_the_method": {"known_error": "We have no test on bands as narrow as its electrons', whose masses depend strongly on the functional, and whose real carriers often hop as small polarons."}}, "run_times": {"this_property": ["r²SCAN+rVV10 single point with band energies, 5 runs (12 atoms, 84 k-points): from 14 s (bands at 55 k-points) to 56 s (bands at 286 k-points) on 16 vCPUs (Intel Xeon), summing to 3.3 min.", "r²SCAN+rVV10 single point with band energies (12 atoms, 84 k-points, bands at 1 k-point): 14 s on 4 vCPUs (Intel Xeon).", "BoltzTraP2, band interpolation and Boltzmann transport (12 atoms, 9 bands, 560 irreducible k-points): 8 s on 4 vCPUs (AMD EPYC).", "Together these used 54 vCPU-minutes."]}}